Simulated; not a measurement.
{"formula": "Ca6Pd5Pt", "space_group": "Cmmm", "property": "orbital make-up of the electronic states", "method": {"name": "r²SCAN, with Löwdin's projections of the states", "program": "our DFT code", "known_error": "In our tests on 61 crystals, our DFT code and VASP agreed within 0.05 eV on a centre and 1 point on a share nine times in ten, but another choice of orbitals often changes a share by 10 to 60% of itself, and typically moves a centre by 0.1 eV, or by 0.3 for an early metal's d and 0.7 for a metal's p."}, "notes": ["Our DFT code projects the states on free atoms' orbitals, made orthogonal by Löwdin's method, and our own script averages over energy, so counts and shares are approximate.", "A shell's centre is the mean energy of the middle 80% of its filled states, over all its element's atoms, and its marks are the means around their 10% and 90% points. Its count includes its share of the bonds, so a formally empty shell has one too.", "Energies are from the Fermi level, and states are counted down to −12 eV. A shell may have gaps between its marks, so its centre is a mean and needn't be a level. Weight in a distant band can pull a mark far out, and the centre too.", "Densities of states are of both spins, and are converged to about 5%, except beside narrow peaks and in dips. Those at the Fermi level are averaged over about 0.1 eV, so beside a steep edge they take in its tail.", "The empty d shell of Ca is projected on for the shares, and not for the counts.", "The d shell of Ca is wide enough to take in part of the neighbours' states, so its weight at the Fermi level can be too high.", "These states are calculated without spin–orbit coupling, which would split Pt 5d."], "caution": "Some of these results are doubtful; see the notes after them.", "values": {"filled_shells": {"Pd 4d": {"electrons_per_atom": 9.7, "centre_eV": -2.63, "lower_mark_eV": -3.3, "upper_mark_eV": -1.9}, "Pt 5d": {"electrons_per_atom": 9.5, "centre_eV": -2.76, "lower_mark_eV": -3.4, "upper_mark_eV": -1.9}}, "states_at_the_fermi_level_per_eV_per_atom": 0.33, "mean_states_per_eV_per_atom_in_ranges_from_the_fermi_level": {"−1.5 to 0 eV": 0.37, "−0.3 to 0 eV": 0.34, "0 to 0.3 eV": 0.28, "0 to 1.5 eV": 0.43}, "shares_at_the_fermi_level_percent": {"Ca 3d": 37, "Pd 4d": 18, "Pt 5d": 4, "the rest": 41}, "states_at_the_fermi_level_per_eV_per_atom_of_its_element": {"Ca 3d": 0.25, "Pd 4d": 0.14, "Pt 5d": 0.17}}, "structure": {"cell": {"a": 4.948, "b": 14.852, "c": 6.98}, "sites": [["Ca", "4k", 0, 0, 0.2541], ["Ca", "8n", 0, 0.3351, 0.2514], ["Pd", "2b", 0.5, 0, 0], ["Pd", "4i", 0, 0.1671, 0], ["Pd", "4j", 0, 0.1699, 0.5], ["Pt", "2c", 0.5, 0, 0.5]], "relaxed_in": "r²SCAN", "starting_structure": "a calculated one from the Alexandria database"}, "ground_state": {"method": "r²SCAN", "program": "our DFT code", "energy_above_hull_meV_per_atom": 14, "magnetic_order": "none"}, "notes_on_the_results": {"notes": ["Within 1.5 eV of the Fermi level the density of states, per eV and atom and averaged over about 0.1 eV, is highest (0.62) at the lower end of that range. Within 1.5 eV of the Fermi level it is lowest (0.24) at +0.35 eV.", "The rest of the states lies in shells that aren't named, such as most elements' outer s, or in no orbital, as between the atoms. At the Fermi level it is so large that the named shells are a poor description. Most metals' empty p shells aren't projected on, so their neighbours' counts and shares take in part of that weight."]}, "run_times": {"this_property": ["Our DFT code, r²SCAN single point with density of states, 2 runs (12 atoms, 320 k-points, 1,960-point k-mesh for the density of states): 49 to 59 s each on 16 vCPUs (AMD EPYC).", "Of these, the runs added for the analysis of the shells (methods run: r²SCAN) used 16 vCPU-minutes.", "Of these, the runs added for the analysis of the Fermi level (methods run: r²SCAN) used 13 vCPU-minutes.", "A calculation may also rest on runs that weren't added for it."]}}